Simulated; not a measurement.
{"series": "N in place of Sb at the dislocations of GaSb", "what_changes": "the dislocation", "about": "These values are gathered from the members' own records, and the series may have further members that aren't given here. A pair of members is compared in the methods that have both. The methods disagree on it if two put it in opposite orders, each by more than any stated margin, and it's otherwise too close to tell if one is within that margin. Signs are counted likewise. A percentage is null where the mean size is within the margin. Agreement between methods doesn't show that they're right.", "quantities": [{"quantity": "the binding energy at the best place found, with the Fermi level at mid-gap unless a note says otherwise, in eV (positive for attraction)", "methods_and_checks": ["Plane-wave PAW DFT, on periodic arrays of dislocations 1 to 4 nm apart. r²SCAN relaxed the structures, and the other methods are single points. This kind of calculation missed its small check against measurements. In Si, r²SCAN binds neutral O 44% and neutral B 90% more strongly than measured, and neutral Au 53% more weakly, though measurements average over sites. A weaker check of sites, mostly against images of nitride alloys, passed with 9 of 10: in eight cases in GaN, AlN and diamond (four from one experiment) r²SCAN puts the solute on the observed side of the core, as its size alone would, and in GaN it picks the dislocation that gathers more Al, but not the one that gathers more Mg. Binding energies in other hosts, and the charge levels, are unchecked."], "members": [{"member": "90° Shockley partial (Ga core; double period)", "note": "Its record lists doubts.", "r²SCAN": 0.66, "HSE06": 0.71, "dielectric-dependent r²SCAN hybrid": 0.69}, {"member": "90° Shockley partial (Sb core; double period)", "note": "Its charge is −2 at the core and 0 in the perfect crystal. In r²SCAN the clean cell would itself take up charge at that Fermi level, so the neutral line isn't the true reference there. Its record lists other doubts.", "r²SCAN": 1.23, "HSE06": 1.25, "dielectric-dependent r²SCAN hybrid": 1.33}, {"member": "30° Shockley partial (Ga core)", "note": "Its record lists doubts.", "r²SCAN": 0.47, "HSE06": 0.49, "dielectric-dependent r²SCAN hybrid": 0.48}, {"member": "30° Shockley partial (Sb core)", "note": "Its charge is −2 at the core and 0 in the perfect crystal. Its record lists doubts.", "r²SCAN": 0.94, "HSE06": 0.94, "dielectric-dependent r²SCAN hybrid": 1.01}], "agreement": {"margin": 0.03, "all methods": {"on_each_member's_sign": {"agree": 4, "disagree": 0}, "on_each_pair's_order": {"agree": 6, "disagree": 0}}, "HSE06 against r²SCAN": {"on_each_member's_sign": {"agree": 4, "disagree": 0}, "on_each_pair's_order": {"agree": 6, "disagree": 0}, "mean_difference": 0.0225, "mean_absolute_difference_as_percent_of_the_mean_size": 2.7, "mean_absolute_difference_in_changes_between_members_as_percent_of_their_mean_size": 5.9}, "dielectric-dependent r²SCAN hybrid against r²SCAN": {"on_each_member's_sign": {"agree": 4, "disagree": 0}, "on_each_pair's_order": {"agree": 6, "disagree": 0}, "mean_difference": 0.0525, "mean_absolute_difference_as_percent_of_the_mean_size": 6.4, "mean_absolute_difference_in_changes_between_members_as_percent_of_their_mean_size": 12.1}}}]}